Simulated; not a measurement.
{"formula": "Fe3RhIr6", "space_group": "P2_1/m", "property": "orbital make-up of the electronic states", "method": {"name": "r²SCAN, with Löwdin's projections of the states", "program": "our DFT code", "known_error": "In our tests on 61 crystals, our DFT code and VASP agreed within 0.05 eV on a centre and 1 point on a share nine times in ten, but another choice of orbitals often changes a share by 10 to 60% of itself, and typically moves a centre by 0.1 eV, or by 0.3 for an early metal's d and 0.7 for a metal's p."}, "notes": ["Our DFT code projects the states on free atoms' orbitals, made orthogonal by Löwdin's method, and our own script averages over energy, so counts and shares are approximate.", "A shell's centre is the mean energy of the middle 80% of its filled states, over all its element's atoms, and its marks are the means around their 10% and 90% points. Its count includes its share of the bonds, so a formally empty shell has one too.", "Energies are from the Fermi level, and states are counted down to −12 eV. A shell may have gaps between its marks, so its centre is a mean and needn't be a level. Weight in a distant band can pull a mark far out, and the centre too.", "Densities of states are of both spins, and are converged to about 5%, except beside narrow peaks and in dips. Those at the Fermi level are averaged over about 0.1 eV, so beside a steep edge they take in its tail.", "The rest of the states lies in shells that aren't named, such as most elements' outer s, or in no orbital, as between the atoms. Most metals' empty p shells aren't projected on, so their neighbours' counts and shares take in part of that weight.", "These states are calculated without spin–orbit coupling, which would split Ir 5d.", "The remaining notes are on the crystal's structure and ground state.", "r²SCAN puts the magnetic metals Cr, Fe and Co too low in energy beside many of their compounds, so one that has been made can seem unstable, most of all where that element is among its competing phases.", "r²SCAN can give a metal moments that are too large, or that the real one lacks, and can choose the wrong order."], "structure": {"cell": {"a": 8.298, "b": 3.844, "c": 8.527, "beta": 92.03}, "sites": [["Fe", "2e", 0.0502, 0.25, 0.3991], ["Fe", "2e", 0.2473, 0.25, 0.9891], ["Fe", "2e", 0.8522, 0.25, 0.8075], ["Rh", "2e", 0.4508, 0.25, 0.5973], ["Ir", "2e", 0.1437, 0.25, 0.695], ["Ir", "2e", 0.3398, 0.25, 0.2912], ["Ir", "2e", 0.5524, 0.25, 0.9025], ["Ir", "2e", 0.6504, 0.25, 0.2036], ["Ir", "2e", 0.7593, 0.25, 0.5066], ["Ir", "2e", 0.9536, 0.25, 0.102]], "relaxed_in": "r²SCAN", "starting_structure": "a calculated one from the Alexandria database"}, "values": {"filled_shells": {"Fe 3d": {"electrons_per_atom": 6.5, "centre_eV": -3.54, "lower_mark_eV": -5.7, "upper_mark_eV": -1.0}, "Rh 4d": {"electrons_per_atom": 8.2, "centre_eV": -3.3, "lower_mark_eV": -6.2, "upper_mark_eV": -0.8}, "Ir 5d": {"electrons_per_atom": 7.9, "centre_eV": -3.57, "lower_mark_eV": -6.3, "upper_mark_eV": -0.8}}, "states_at_the_fermi_level_per_eV_per_atom": 0.73, "mean_states_per_eV_per_atom_in_ranges_from_the_fermi_level": {"−1.5 to 0 eV": 1.0, "−0.3 to 0 eV": 0.83, "0 to 0.3 eV": 0.75, "0 to 1.5 eV": 1.04}, "shares_at_the_fermi_level_percent": {"Ir 5d": 61, "Fe 3d": 20, "Rh 4d": 11, "the rest": 8}, "states_at_the_fermi_level_per_eV_per_atom_of_its_element": {"Fe 3d": 0.49, "Rh 4d": 0.79, "Ir 5d": 0.74}}, "ground_state": {"method": "r²SCAN", "program": "our DFT code", "energy_above_hull_meV_per_atom": 42, "magnetic_order": "antiferromagnetic"}, "notes_on_the_results": {"notes": ["Within 1.5 eV of the Fermi level the density of states, per eV and atom and averaged over about 0.1 eV, is highest (1.80) at +1.35 eV. Within 1.5 eV of the Fermi level it is lowest (0.71) at +0.35 eV."]}, "run_times": {"this_property": ["Our DFT code, r²SCAN single point with density of states (40 atoms, 135 k-points, 544-point k-mesh for the density of states, spin-polarised): 27 min on 16 vCPUs (Intel Xeon)."]}}